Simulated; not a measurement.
{"formula": "V6CrFe", "space_group": "Cmmm", "property": "magnetic ground state among collinear orders", "method": {"name": "r²SCAN", "program": "dft", "known_error": "On metals of V to Ni other than oxides and halides in our tests, it told rightly whether a magnet has a net moment or is an antiferromagnet in 82 of 96, made strong magnets' net moments 14% too large on average, and gave moments to 13 of 22 that have no magnetic order. Its competing phases and elements may have used any of our builds. Put on one zero, their energies agreed within 0.13 meV per atom in nine of ten, but about one magnetic run in fifty ended in another state."}, "notes": ["The moments are spins alone, and a site's is that within a sphere whose radius is about 0.4 of its atom's shortest bond.", "A label such as V1 counts that element's sites, in the structure's order.", "r²SCAN puts the magnetic metals Cr, Fe and Co too low in energy beside many of their compounds, so one that has been made can seem unstable, most of all where that element is among its competing phases.", "Plain r²SCAN's moments in the antiferromagnetic metals that we tested were about right where the measured ones are large, but 1 to 2 μB too high where those are about 2 μB or less. Plain r²SCAN also gives moments, small or large, to many metals that have no magnetic order."], "caution": "Some of these results are doubtful; see the notes after them.", "values": {"magnetic_order": "antiferromagnetic", "kind_of_order_is_decided_in_this_method": true, "net_moment_μB_per_formula_unit": 0.0, "site_moments_μB": {"V1": [0.89, -0.89], "Cr": [1.4, -1.4], "Fe": [1.61, -1.61]}, "list_of_orders": [{"order": "the ground state's order (spins opposed in all of the Cr–V1 pairs at 2.50 Å and all of the V1–V1 pairs at 4.29 Å)", "energy_meV_per_magnetic_atom": -22}, {"order": "spins opposed in all of the Cr–V1 pairs at 2.50 Å and none of the V1–V1 pairs at 4.29 Å (0.7 μB on V and 1.1 μB on Cr)", "energy_meV_per_magnetic_atom": 0}]}, "structure": {"cell": {"a": 5.859, "b": 8.082, "c": 4.293}, "sites": [["V", "4e", 0.25, 0.25, 0], ["V", "4h", 0.2503, 0, 0.5], ["V", "4j", 0, 0.2481, 0.5], ["Cr", "2a", 0, 0, 0], ["Fe", "2b", 0.5, 0, 0]], "relaxed_in": "r²SCAN", "starting_structure": "a calculated one from the Alexandria database"}, "ground_state": {"method": "r²SCAN", "program": "dft", "energy_above_hull_meV_per_atom": 20}, "notes_on_the_results": {"notes": ["By their coarse meshes of k-points, the list's energies can be several meV off.", "Spins are opposed in all of the Cr–V1 pairs at 2.50 Å and in all of the Fe–V1 pairs at 2.50 Å.", "This is the lowest state found from 71 collinear starts. The list's distances and energies, per magnetic atom, are from rougher runs with fewer k-points, on one structure close to the final one. With the two compared states relaxed and with the full k-points, this state lies 19.3 meV per magnetic atom below the state that parallel spins led to. Some spins of a parallel start turned over by themselves, so there is no relaxed parallel state to compare with. The atoms that count as magnetic here are 1/3 of the V, all of the Cr and all of the Fe."]}}